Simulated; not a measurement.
{"formula": "MnRu5Al6", "space_group": "Cmmm", "property": "plasma frequency and Fermi velocity", "method": {"name": "r²SCAN", "program": "The DFT code and BoltzTraP2 26.3.1", "known_error": "In our tests on 28 metals, its plasma frequencies missed the measured ones by 13% in the median and were mostly too high, most of all in the magnets Fe and FeSn, at 1.7 and 2.6 times the measured."}, "notes": ["BoltzTraP2 interpolated the bands from 2024 irreducible k-points. The sums over the Fermi surface are at 300 K, without spin–orbit coupling. The plasma frequency is Drude's, unscreened. All electrons are taken to have one mean free path λ, which isn't calculated. Correlations that make electrons heavier are left out.", "These are the figures of the magnetic order that is given, and can change much with that order.", "The remaining notes are on the crystal's structure and ground state.", "r²SCAN can give a metal moments that are too large, or that the real one lacks, and can choose the wrong order."], "caution": "The crystal's structure or ground state is in some doubt; see the notes after the results.", "structure": {"cell": {"a": 4.204, "b": 12.682, "c": 6.03}, "sites": [["Mn", "2a", 0, 0, 0], ["Ru", "2d", 0, 0, 0.5], ["Ru", "4i", 0, 0.3418, 0], ["Ru", "4j", 0, 0.3353, 0.5], ["Al", "4l", 0, 0.5, 0.2652], ["Al", "8n", 0, 0.1726, 0.2564]], "relaxed_in": "r²SCAN", "starting_structure": "a calculated one from the Alexandria database"}, "values": {"plasma_frequency_eV": 4.62, "rms_fermi_velocity_1e5_m_per_s": 5.23, "resistivity_times_mean_free_path_1e-16_ohm_m2": 12.9, "lowest_plasma_frequency_eV": 3.62, "highest_plasma_frequency_eV": 5.76, "resistivity_times_mean_free_path_along_best_axis_1e-16_ohm_m2": 8.71, "resistivity_times_mean_free_path_along_worst_axis_1e-16_ohm_m2": 19.6}, "ground_state": {"method": "r²SCAN", "program": "dft", "energy_above_hull_meV_per_atom": 14, "magnetic_order": "antiferromagnetic"}, "notes_on_the_results": {"notes": ["The plasma frequency is 5.76 eV along a, 4.20 along b and 3.62 along c, with a root mean square of 4.62. On their own k-mesh, these sums have 0.40 states per eV and atom at the Fermi level.", "The resistivity times λ is 8.71 × 10⁻¹⁶ Ω m² along a, 15.0 along b and 19.6 along c, with a harmonic mean of 12.9.", "The remaining notes are on the crystal's structure and ground state.", "The crystal lies 14 meV per atom above another structure of this formula, one built by analogy with a form of FeRu₅Al₆, in space group Immm."]}, "run_times": {"this_property": ["r²SCAN single point with band energies, 16 runs (24 atoms, 288 k-points, spin-polarised): from 45 s (bands at 66 k-points) to 1.7 min (bands at 337 k-points) on 16 vCPUs (AMD EPYC), summing to 20 min.", "BoltzTraP2, band interpolation and Boltzmann transport, 5 runs (24 atoms, 24 bands): from 7 s (134 irreducible k-points) to 40 s (2,024 irreducible k-points) on 4 vCPUs, summing to 77 s.", "Together these used 5.3 vCPU-hours."]}}